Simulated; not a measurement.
{"formula": "CsK2Cd2Cl7", "space_group": "I4/mmm", "property": "band gap", "method": {"name": "HSE06, without phonons or spin–orbit coupling, but for the values that name the coupling", "program": "dft", "known_error": "In our tests on 31 oxides and halides of Zn, Cd, Ga, In, Ge, Sn or Sb, HSE06's gap was nearly always narrower than the measured one, by 0.55 eV on average."}, "notes": ["HSE06's band edges were sought on its k-mesh, at points where the ground state's bands lie at or near their edges, and where its own levels pointed to a narrower gap. So a place that symmetry doesn't fix is usually taken from those bands, and is only rough.", "Coordinates of k are in the reciprocal axes of the conventional cell."], "structure": {"cell": {"a": 5.193, "c": 25.756}, "sites": [["Cs", "2a", 0, 0, 0], ["K", "4e", 0, 0, 0.1804], ["Cd", "4e", 0, 0, 0.3969], ["Cl", "2b", 0, 0, 0.5], ["Cl", "4e", 0, 0, 0.2982], ["Cl", "8g", 0, 0.5, 0.1002]], "relaxed_in": "r²SCAN+rVV10", "starting_structure": "a calculated one from the Alexandria database"}, "values": {"band_gap_eV": 3.93, "gap_type": "indirect", "valence_top_at": "near k = (0.48, 0, 0.02)", "conduction_bottom_at": "Γ", "least_direct_gap_eV": 4.34, "least_direct_gap_at": "Γ", "band_gap_with_spin_orbit_eV": 3.93}, "ground_state": {"method": "r²SCAN+rVV10", "program": "dft", "energy_above_hull_meV_per_atom": 25, "band_gap_eV": 3.22, "magnetic_order": "none"}, "notes_on_the_results": {"notes": ["Spin–orbit coupling doesn't change the gap in r²SCAN on this structure, and so is taken not to change HSE06's."]}, "run_times": {"this_property": ["HSE06 single point with band energies (12 atoms, 25 k-points, bands at 5 k-points): 16 s on 16 vCPUs (Intel Xeon).", "r²SCAN single point, 2 runs (12 atoms): 10 s (100 k-points) and 11 s (25 k-points) on 4 vCPUs (Intel Xeon).", "r²SCAN single point with band energies, 3 runs (12 atoms, 25 k-points): from 7 s (bands at 10 k-points) to 17 s (bands at 32 k-points) on 4 vCPUs (Intel Xeon), summing to 36 s.", "r²SCAN+SOC single point with band energies (12 atoms, 25 k-points, with a search for the band edges over many further k-points): 20 min on 16 vCPUs (Intel Xeon).", "Together these used 5.4 vCPU-hours.", "Of these, the runs added for a study of the band edges with spin–orbit coupling (methods run: r²SCAN, r²SCAN+SOC) used 5.3 vCPU-hours.", "A calculation may also rest on runs that weren't added for it."]}}